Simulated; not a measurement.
{"formula": "CaMg4Au5", "space_group": "P4/mmm", "property": "optical response and colour of a metal", "method": {"name": "r²SCAN", "program": "dft", "known_error": "In our tests on 21 metals, its reflectance near 633 nm missed the measured one by 4 percentage points in the median, but by 19 to 28 in copper, TiN and AuAl₂, and in an earlier test by 38 in VN."}, "notes": ["The spectrum is that of independent particles, without local fields or spin–orbit coupling. The free electrons' damping isn't calculated, but taken as 0.1 eV. The transitions between bands are smeared by 0.1 eV, and their lifetimes, which would smooth peaks and dips, are left out.", "A reflectance is a flat surface's at normal incidence, and the colour is that of its mirror reflection in daylight. They and ε are means over polarisations. The film is free-standing and has that mean ε, and the sunlight is AM1.5G. The sphere is far smaller than the wavelength, and a value for a range is a mean over photon energy.", "r²SCAN puts the filled d bands of Au too high, so any transitions from them begin too low, in a true metal by some tenths of an eV.", "The lowest plasmon is taken as the first energy at which ε₁ rises through zero with an ε₂ under 2, or under 5 if that zero is sharp. The strongest peak of energy loss can lie far higher. Over 8 eV ε₁ often grazes zero, so the plasmon can be many eV wide, and another zero could have counted. Its energy hasn't been tested against measurement."], "structure": {"cell": {"a": 3.35, "c": 16.599}, "sites": [["Ca", "1a", 0, 0, 0], ["Mg", "2g", 0, 0, 0.2147], ["Mg", "2g", 0, 0, 0.4054], ["Au", "1d", 0.5, 0.5, 0.5], ["Au", "2h", 0.5, 0.5, 0.1227], ["Au", "2h", 0.5, 0.5, 0.3105]], "relaxed_in": "r²SCAN", "starting_structure": "a calculated one from the Alexandria database"}, "values": {"unscreened_plasma_energy_of_free_electrons_eV": 7.43, "least_unscreened_plasma_energy_over_polarisations_eV": 5.86, "polarisation_of_plasmon_and_onset": "across c", "lowest_plasmon_eV": 8.58, "interband_onset_eV": null, "reflectance_percent": {"450 nm": 82, "550 nm": 79, "633 nm": 78, "650 nm": 78}, "permittivity_at_633_nm": {"ε1": -20, "ε2": 15}, "interband_ε2": {"0.5 eV": 67, "0.75 eV": 53, "1 eV": 26, "1.25 eV": 24, "1.5 eV": 19, "2 eV": 14, "3 eV": 3.3, "5 eV": 3.2}, "plasmonic_quality_−ε1/ε2_at_633_nm": 1.3, "colour_CIELAB": {"L*": 91, "a*": 0, "b*": -2, "C*": 2}, "sunlight_absorbed_by_an_opaque_piece_percent": 18, "daylight_through_a_10_nm_film_percent": 26, "width_of_hyperbolic_range_eV": 0.0, "absorption_of_a_small_sphere_in_water_um2_per_um3": {"400 to 700 nm": 12, "700 to 1350 nm": 2.5}, "mean_interband_ε2_from_800_to_2500_nm": 35}, "ground_state": {"method": "r²SCAN", "program": "dft", "energy_above_hull_meV_per_atom": 15, "magnetic_order": "none"}, "notes_on_the_results": {"notes": ["The free electrons' plasma energy is 7.43 eV (8.1 across c and 5.9 along c). The plasmon is given for light polarised across c, where the crystal conducts best. That polarisation's ε₁ first rises through zero at 4.93 eV, but with an ε₂ of 3.2 that is too damped to count as a plasmon. With such a loss a zero counts only if its width is under a fifth of its energy, and this one's width is 2.85 eV. The lowest zero that is sharp, or has little loss, is the plasmon at 8.58 eV.", "Up to 8 eV, the mean ε₂ of the transitions between bands has a local peak of 4.0 at 5.3 eV. For light polarised across c, the ε₂ of the transitions between bands is already over 1 at 0.3 eV, the lowest energy that is looked at, so no onset is given. A clear window, in which it stays under 1 just above the plasmon, is looked for only where the plasmon lies under 5 eV.", "At 633 nm, depending on the polarisation, it reflects 80% across c and 76% along c, a contrast of 4 points.", "Between 0.5 and 5 eV, a small sphere of it in water absorbs with its most prominent peak at 3.75 eV, where its cross-section for each volume is 163 μm² per μm³ and ε is −3.3 + 2.2i for the polarisation that absorbs most. The sphere's plasmon needs ε₁ near −3.5 and a small ε₂.", "From 7.56 eV to 7.90 eV, ε₁ is negative for one polarisation and positive for another. But to count as hyperbolic it has to be larger in size than ε₂ in both, and no such range is 0.05 eV wide. Within that stretch it comes nearest at 7.76 eV, where ε is 0.23 + 2.2i across c and −0.14 + 2.2i along c."]}, "run_times": {"this_property": ["r²SCAN single point with independent-particle optics (10 atoms, 324 k-points, 162-point k-mesh for the optics, 136 bands, k·p interpolation between the k-points): 77 s on 4 vCPUs (AMD EPYC)."]}}